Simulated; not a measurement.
{"formula": "Cu2ZnGeSe2S2", "space_group": "Pmn2_1", "property": "doping limits", "method": {"name": "r²SCAN supercells of the charged native defects, at one k-point, corrected for their size, and set against HSE06's band edges", "program": "VASP 6.6.1, with our DFT code for the band edges and the permittivity, and pydefect 0.10.1 for the correction", "known_error": "Where two crystals' limits differed by 0.75 eV or more, the one with the lower value had reached the higher measured carrier density in 26 of 26 p-type pairs, mostly against three oxides, and 36 of 47 n-type ones, and in wide gaps the limits can be too hopeful by 0.7 eV or more."}, "notes": ["A limit is the Fermi level at which the first of these native defects costs nothing, and says nothing of whether a dopant dissolves or is shallow.", "The remaining notes are on the crystal's structure and ground state.", "r²SCAN puts Cu's and Ag's filled d levels too high, so such a compound's gap is typically 0.6 to 1.1 eV too narrow, and can close."], "caution": "The crystal's structure or ground state is in some doubt; see the notes after the results.", "structure": {"cell": {"a": 7.672, "b": 6.646, "c": 6.309}, "sites": [["Cu", "4b", 0.249, 0.1895, 0], ["Zn", "2a", 0, 0.3541, 0.485], ["Ge", "2a", 0, 0.6616, 0.9889], ["Se", "4b", 0.2479, 0.8385, 0.1195], ["S", "2a", 0, 0.3431, 0.1126], ["S", "2a", 0, 0.6768, 0.6288]], "relaxed_in": "r²SCAN", "starting_structure": "a calculated one from the Materials Project"}, "values": {"host_band_gap_eV": 1.45, "p_type_limit_above_valence_band_eV": 0.12, "n_type_limit_below_conduction_band_eV": 0.72, "growth_for_these_limits": "the only one that competing phases leave"}, "ground_state": {"method": "r²SCAN", "program": "our DFT code", "energy_above_hull_meV_per_atom": 7, "magnetic_order": "none"}, "notes_on_the_results": {"notes": ["The limits are from vacancies of Cu, Zn, Ge, Se and S; interstitial Cu, Zn, Ge, Se and S; the antisites S on Cu, S on Zn, S on Ge, Se on Cu, Se on Zn, Se on Ge, Cu on S, Cu on Se, Zn on S, Zn on Se, Zn on Cu, Ge on Cu, Ge on Zn, Cu on Zn, Cu on Ge, Zn on Ge, Ge on S and Ge on Se. Net charges are in brackets, with any spin. With its electrons paired, each is taken at its usual charges, or, if it has none, at growing charges of both signs, up to one that is too great for it, and beyond 4 only as far as its ions' full charges lead. Unpaired electrons are tried where one of those states has a level for them. A listed state needn't be the defect's stable one anywhere in the gap, and at a high charge may include carriers that the host traps beside it. The supercell has 64 atoms, and its images lie 12.0 Å apart. There, at one mean-value k-point, away from Γ, VASP relaxed 122 defect structures with PBEsol, and then, with r²SCAN, each defect's best at each charge that it held. A relaxation stops, often at its first step in the second functional, once it is predicted to gain under 4 meV more in the first or 8 meV in the second, and that gain is counted. One that runs out of steps may have up to 50 meV left. The size correction (after Kumagai and Oba) uses a static permittivity of 10.4 to 11.2 by axis.", "Aligned by the mean electrostatic potential, HSE06's valence-band top lies 0.63 eV below r²SCAN's, and its conduction-band bottom 0.19 eV above r²SCAN's, whose gap is 0.64 eV with the supercell's settings. The chemical potentials are bounded by the crystal's competing phases, calculated in our DFT code with r²SCAN at 0 K. Any lower form of its own formula is ignored. These energies put the crystal 7 meV per atom above its competing phases of other formulas, which is within the functional's error, so it is taken as level with them, which narrows the chemical potentials' range or fixes them.", "p-type limit: 0.12 eV, counted from the valence-band top into the gap. With the Fermi level there, Zn on Cu (+) costs nothing. By HSE06's edges that is too near the edge to tell whether p-type doping is hindered. This is with chemical potentials, counted from the elements at 0 K, of −0.20 eV for Cu, −1.25 eV for Zn, 0.00 eV for Ge, −0.48 eV for Se and −0.72 eV for S, in equilibrium with elemental Ge, solid GeSe₂ from the Materials Project, solid ZnS from the Materials Project, solid Cu₅Ge₂Se₇ (structure by analogy) and solid Cu₂ZnGeS₄ from our own calculations. The limit depends on how stable solid Cu₅Ge₂Se₇ and solid Cu₂ZnGeS₄ really are, for which only a predicted structure was used.", "In that growth, with the Fermi level at the valence-band top, the formation energies, in the order in which the donors would pin it, are −0.12 eV for Zn on Cu (+), 0.16 eV for Ge on Zn (2+), 1.27 eV for Ge on Cu (3+), 0.48 eV for Ge on Zn (+, spin 1/2), 1.26 eV for interstitial Ge (2+), 1.52 eV for interstitial Zn (2+), 0.84 eV for interstitial Cu (+), 1.01 eV for Ge on Cu (+), 3.55 eV for Zn on S (2+), 1.80 eV for Cu on S (+), 3.62 eV for Zn on Se (2+), 1.94 eV for Cu on Se (+), 2.22 eV for interstitial Zn (+, spin 1/2), 2.38 eV for interstitial Ge (+, spin 1/2), 2.46 eV for Se on Cu (+), 2.83 eV for S on Cu (+), 3.22 eV for Zn on S (+, spin 1/2) and 3.36 eV for Zn on Se (+, spin 1/2). Where a defect costs more at a greater charge, by these energies it never takes that charge with the Fermi level in the gap. Zn on Cu (+) has 2 S at 2.35 Å and 2 Se at 2.47 Å, where Cu had 2 S at 2.28 Å and 2 Se at 2.41 to 2.45 Å.", "n-type limit: 0.72 eV, counted from the conduction-band bottom into the gap. With the Fermi level there, Cu on Zn (−) costs nothing. This is in the same growth. The limit depends on how stable solid Cu₅Ge₂Se₇ and solid Cu₂ZnGeS₄ really are, for which only a predicted structure was used.", "In that growth, with the Fermi level at the conduction-band bottom, the formation energies, in the order in which the acceptors would pin it, are −0.72 eV for Cu on Zn (−), −0.52 eV for the Cu vacancy (−), −0.60 eV for the Zn vacancy (2−), −0.15 eV for Zn on Ge (2−), 0.40 eV for Cu on Ge (2−, spin 1/2), 0.80 eV for Cu on Ge (3−), 2.53 eV for the Ge vacancy (4−), 1.94 eV for the Ge vacancy (3−, spin 1/2), 1.64 eV for the S vacancy (2−), 0.91 eV for Zn on Ge (−, spin 1/2), 2.74 eV for Cu on S (3−), 3.98 eV for Zn on S (4−), 2.02 eV for Ge on Se (2−), 2.25 eV for Ge on S (2−), 2.60 eV for Cu on S (2−, spin 1/2), 1.59 eV for Ge on Se (−, spin 1/2), 1.60 eV for the S vacancy (−, spin 1/2), 3.22 eV for Zn on S (2−), 1.63 eV for Ge on S (−, spin 1/2), 3.30 eV for interstitial S (2−), 3.41 eV for interstitial Se (2−), 2.40 eV for Cu on S (−), 2.88 eV for Cu on Se (−), 2.93 eV for interstitial S (−, spin 1/2) and 3.50 eV for interstitial Se (−, spin 1/2). Where a defect costs more at a greater charge, by these energies it never takes that charge with the Fermi level in the gap. Cu on Zn (−) has 2 S at 2.26 Å and 2 Se at 2.45 Å, where Zn had 2 S at 2.34 Å and 2 Se at 2.47 Å.", "The S vacancy (2+), the S vacancy (+), the Se vacancy (2+), the Se vacancy (+), interstitial Ge (4+), interstitial Ge (3+), S on Cu (3+), S on Cu (2+), S on Zn (4+), S on Zn (2+), S on Zn (3+), S on Zn (+), S on Ge (2+), S on Ge (+), Se on Cu (3+), Se on Cu (2+), Se on Zn (4+), Se on Zn (2+), Se on Zn (3+), Se on Zn (+), Se on Ge (2+), Se on Ge (+), Cu on S (3+), Cu on S (2+), Cu on Se (3+), Cu on Se (2+), Zn on S (4+), Zn on S (3+), Zn on Se (4+), Zn on Se (3+) and Ge on Cu (2+) are left out, since each doesn't hold that charge here, and takes electrons from the valence band or from distant atoms. The Se vacancy (2−), the Se vacancy (−), interstitial S (3−), Cu on Se (3−), Cu on Se (2−), Zn on Se (2−) and Zn on Se (−) are left out, since each doesn't hold that charge here, and gives electrons to the conduction band or to distant atoms. Whether a defect holds a charge was tested only in PBEsol or r²SCAN, so a state that is left out might be held with the Fermi level between r²SCAN's band edge and HSE06's. The p-type limit lies beyond r²SCAN's own band edge, so such a state could pin the Fermi level sooner. A hole or an electron in a wide orbital that is made of a band's own states is taken to move with that band's edge from r²SCAN to HSE06. The formation energies above include that change, which is 0.19 eV for interstitial Ge (+, spin 1/2), 1.25 eV for Zn on S (2+), 0.63 eV for Zn on S (+, spin 1/2), 1.25 eV for Zn on Se (2+), 0.63 eV for Zn on Se (+, spin 1/2), 0.63 eV for Zn on Ge (−, spin 1/2), 0.37 eV for Ge on S (2−) and 0.37 eV for Ge on Se (2−).", "The remaining notes are on the crystal's structure and ground state.", "Learned potentials relaxed some other structures of this formula and put them higher, and DFT didn't calculate them, so one may still be lower."]}, "run_times": {"this_property": ["Our DFT code, r²SCAN single point (16 atoms, 36 k-points): 24 s on 4 vCPUs (Intel Xeon Platinum 8488C).", "Our DFT code, HSE06 single point (16 atoms, 54 k-points): 2.1 min on 16 vCPUs (Intel Xeon).", "Our DFT code, r²SCAN single point with band energies (16 atoms, 64 k-points, bands at 4 k-points): 47 s on 4 vCPUs (Intel Xeon Platinum 8259CL).", "Our DFT code, r²SCAN DFPT Γ-point phonons, permittivity and Born charges with their ground state (16 atoms, 120 k-points, further k-points of its own for the field's response): 3.0 min on 16 vCPUs (AMD EPYC).", "pydefect, finite-size charge corrections, 165 runs: 2 to 3 s each on 4 vCPUs, summing to 5.8 min.", "Its runs, timed or not, include those on the perfect crystal, and any on an element, but not those behind its hull of competing phases."]}}